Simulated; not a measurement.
{"formula": "ZnIrTaO6", "space_group": "P4_2nm", "property": "a calculation that gave no result", "of": {"calculation": "magnetocrystalline anisotropy", "settings": {"functional": "r2SCAN", "self-consistent": false}}, "method": {"name": "magnetocrystalline anisotropy, for the crystal as relaxed in r²SCAN", "program": "dft"}, "notes": ["The remaining notes are on the crystal's structure and ground state.", "The magnetic orders were compared without spin–orbit coupling, which is strong on Ir, and can change which is lowest.", "r²SCAN can choose the wrong magnetic order, or give one to a crystal that really has none."], "caution": "The crystal's structure or ground state is in some doubt; see the notes after the results.", "structure": {"cell": {"a": 4.644, "c": 9.282}, "sites": [["Zn", "2a", 0, 0, 0], ["Ir", "2a", 0, 0, 0.3325], ["Ta", "2a", 0, 0, 0.6649], ["O", "4c", 0.1905, 0.1905, 0.4996], ["O", "4c", 0.1996, 0.1996, 0.1742], ["O", "4c", 0.2091, 0.2091, 0.823]], "relaxed_in": "r²SCAN", "starting_structure": "a calculated one from the Alexandria database"}, "ground_state": {"method": "r²SCAN", "program": "dft", "energy_above_hull_meV_per_atom": 70, "magnetic_order": "antiferromagnetic"}, "notes_on_the_results": {"notes": ["The anisotropy is not settled, since the spins' response to spin–orbit coupling could not be solved in second variation. Self-consistent runs, which don't need that response, weren't made.", "The remaining notes are on the crystal's structure and ground state.", "The ground state's band edges weren't searched for again with spin–orbit coupling, so its gap with that may be too wide.", "Without a U, the gap in r²SCAN of a compound with moments on an open d shell can be several times too narrow.", "By the formula's charges, its Ir has four 5d electrons, and in an octahedron spin–orbit coupling usually leaves such an ion with no moment (J = 0). So the real crystal may well have no moments on Ir, and no order of them. In our tests K₂OsBr₆ and Ba₂YIrO₆ kept their moments even with the coupling, though both are really non-magnetic (Warzanowski et al., doi:10.1103/PhysRevB.108.125120, 2023; and Hammerath et al., arXiv:1707.06027, 2017)."]}, "run_times": {"this_calculation": ["r²SCAN single point with force-theorem magnetic anisotropy, stopped by an error (36 atoms, 32 k-points, spin-polarised): 80 s on 16 vCPUs (AMD EPYC).", "r²SCAN single point (36 atoms, 32 k-points, spin-polarised): 63 s on 4 vCPUs (AMD EPYC).", "pymatgen, Ewald sums of magnetic dipoles: 2 s on 4 vCPUs (Intel Xeon).", "Together these used 26 vCPU-minutes."]}}